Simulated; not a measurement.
{"formula": "FeRh2", "space_group": "Cmmm", "property": "electric field gradients and quadrupole couplings", "method": {"name": "r²SCAN", "program": "dft", "known_error": "In our tests on 74 crystals, none a known magnet or with a U, 83 quadrupole couplings lay typically 10% from the measured ones, but small ones can be far off, and in four salts with nearly degenerate d orbitals Fe's Mössbauer splittings were mostly 1.6 to 3 times too large."}, "notes": ["The gradients are for atoms at rest. Vzz is the tensor's principal value of largest size. A site's number counts its element's sites in the structure's order.", "The gradients are those of the magnetic state, whose order, uneven filling of the orbitals or slight distortion can give a site a gradient or an asymmetry that the structure's symmetry forbids. Where it makes a site's atoms differ, the largest is given.", "The remaining notes are on the crystal's structure and ground state.", "r²SCAN puts the magnetic metals Cr, Fe and Co too low in energy beside many of their compounds, so one that has been made can seem unstable, most of all where that element is among its competing phases.", "r²SCAN can give a metal moments that are too large, or that the real one lacks, and can choose the wrong order."], "caution": "Some of these results are doubtful; see the notes after them.", "structure": {"cell": {"a": 3.804, "b": 11.499, "c": 3.674}, "sites": [["Fe", "4i", 0, 0.3372, 0], ["Rh", "2a", 0, 0, 0], ["Rh", "2c", 0.5, 0, 0.5], ["Rh", "4j", 0, 0.1672, 0.5]], "relaxed_in": "r²SCAN", "starting_structure": "a calculated one from the Alexandria database"}, "values": {"sites": {"Fe": {"Vzz_1e21_V_per_m2": 0.28, "asymmetry": 0.21, "Vzz_axis": "along a"}, "Rh1": {"Vzz_1e21_V_per_m2": 2.26, "asymmetry": 0.56}, "Rh2": {"Vzz_1e21_V_per_m2": 2.53, "asymmetry": 0.97}, "Rh3": {"Vzz_1e21_V_per_m2": -0.72, "asymmetry": 0.0}}}, "ground_state": {"method": "r²SCAN", "program": "dft", "energy_above_hull_meV_per_atom": 60, "magnetic_order": "antiferromagnetic"}, "notes_on_the_results": {"notes": ["At Fe, a coarser mesh of k-points changes the gradient by 7%.", "By Löwdin's projections, Fe's d orbitals hold 6.45 electrons, and dxy + dx²−y² − (dxz + dyz)/2 − dz² is 0.00, with z along the axis of Vzz. These counts move charge from anions to cations, so they compare only between sites with like neighbours, and to about 0.03 electron. A positive imbalance makes Vzz more positive, but uneven p orbitals, which aren't counted, often outweigh it.", "At Rh1, Rh2 and Rh3, a coarser mesh of k-points may change the gradient by up to a quarter, or by 0.04 × 10²¹ V/m² where it is small.", "Where the asymmetry is near 1, Vzz's sign and axis say little."]}, "run_times": {"this_property": ["r²SCAN single point with electric field gradients, 2 runs (12 atoms, spin-polarised): 25 s (540 k-points) and 56 s (1,144 k-points) on 16 vCPUs (AMD EPYC).", "r²SCAN single point (12 atoms, 540 k-points, spin-polarised): 35 s on 16 vCPUs (AMD EPYC).", "Together these used 31 vCPU-minutes."]}}